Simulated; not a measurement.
{"formula": "Ti2WZn", "space_group": "P4/mmm", "property": "Bader charges", "method": {"name": "r²SCAN, with Bader's analysis of the density", "program": "our DFT code", "known_error": "In our tests on over 100 crystals, our DFT code's and VASP's mean charges of an element differed by 0.01 e in the median, and by about 0.3 e at most, in perchlorates, where our DFT code's match a calculation with all the electrons."}, "notes": ["A Bader charge is not an oxidation state: in a salt it's usually smaller, and in an alloy it also counts how the atoms share the space.", "Our own script averages the atoms' charges, and gives any maximum of the density on a bond between two like atoms of a non-metal or metalloid to those atoms.", "Electrons between the atoms, as in an electride, count as an atom's unless the density has a maximum there.", "The values leave out spin–orbit coupling."], "structure": {"cell": {"a": 3.214, "c": 6.107}, "sites": [["Ti", "2g", 0, 0, 0.24], ["W", "1c", 0.5, 0.5, 0], ["Zn", "1d", 0.5, 0.5, 0.5]], "relaxed_in": "r²SCAN", "starting_structure": "a calculated one from the Alexandria database"}, "values": {"mean_charges_e": {"Ti": 1.18, "W": -1.41, "Zn": -0.95}, "mean_basin_volumes_Å3": {"Ti": 10.8, "W": 22.6, "Zn": 18.8}}, "ground_state": {"method": "r²SCAN", "program": "our DFT code", "energy_above_hull_meV_per_atom": 20, "magnetic_order": "none"}, "run_times": {"this_property": ["Our DFT code, r²SCAN single point with Bader charges (4 atoms, 3,388 k-points): 23 s on 4 vCPUs (AMD EPYC)."]}}